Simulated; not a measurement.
{"formula": "GaGe4V20S40", "space_group": "I-4", "property": "band gap and magnetic moments under pressure", "method": {"name": "r²SCAN, from cells of slightly less and more volume with the shape and atoms relaxed, at 0 K", "program": "dft", "known_error": "In our tests of r²SCAN on nine mostly stiff crystals without moments, the gap's dE/d ln V was on average 1.0 eV from the measured one and its dE/dP 7 meV per GPa, though a soft crystal's error per GPa can be many times that, and those tests say nothing of a magnet's slopes."}, "notes": ["The remaining notes are on the crystal's structure and ground state.", "r²SCAN can choose the wrong magnetic order, or give one to a crystal that really has none."], "caution": "Some of these results are doubtful; see the notes after them.", "structure": {"cell": {"a": 15.483, "c": 9.738}, "sites": [["Ga", "2a", 0, 0, 0], ["Ge", "8g", 0.0982, 0.2995, 0.5001], ["V", "8g", 0.0108, 0.2576, 0.1074], ["V", "8g", 0.0418, 0.9171, 0.395], ["V", "8g", 0.0546, 0.3848, 0.8941], ["V", "8g", 0.1448, 0.2129, 0.8934], ["V", "8g", 0.1594, 0.6871, 0.394], ["S", "8g", 0.0019, 0.7508, 0.8744], ["S", "8g", 0.0089, 0.7557, 0.3679], ["S", "8g", 0.0454, 0.4071, 0.6341], ["S", "8g", 0.0487, 0.4001, 0.1265], ["S", "8g", 0.0516, 0.8979, 0.6288], ["S", "8g", 0.0544, 0.8924, 0.1389], ["S", "8g", 0.1478, 0.7053, 0.1338], ["S", "8g", 0.1509, 0.7004, 0.6275], ["S", "8g", 0.152, 0.1915, 0.6322], ["S", "8g", 0.1507, 0.1985, 0.1255]], "relaxed_in": "r²SCAN", "starting_structure": "a calculated one from the Materials Project"}, "values": {"gap_slope_with_pressure_meV_per_GPa": 7.8, "gap_slope_with_log_volume_eV": -0.52, "least_direct_gap_slope_with_log_volume_eV": null, "log_moment_slope_with_log_volume": 1.21, "hydrostatic_bulk_modulus_GPa": 66.4}, "ground_state": {"method": "r²SCAN", "program": "dft", "energy_above_hull_meV_per_atom": 3, "band_gap_eV": 0.3, "magnetic_order": "ferrimagnetic", "kind_of_order_is_decided_in_this_method": false}, "notes_on_the_results": {"notes": ["With 1% less and more volume (steps of 0.01 in ln V), and the shape and atoms relaxed, in the same magnetic order, the pressure changes by +0.68 and −0.65 GPa, which is a bulk modulus of 66.4 GPa. Each 1% of volume changes a by 0.34% and c by 0.31%.", "The r²SCAN gap changes by +4 meV when squeezed and by −7 meV when stretched, so dE/d ln V is −0.52 eV and dE/dP is 7.8 meV per GPa.", "The least direct gap is given no slope, since the cell folds the bands of a smaller one.", "The integral of the spin density's size, which is 0.56 μB per atom, changes by −1.25% when squeezed and by +1.16% when stretched, so d ln m/d ln V is 1.21. The net moment doesn't change.", "A slope of under 1 eV in the volume is within the method's error, so even its sign is unsure.", "The remaining notes are on the crystal's structure and ground state.", "The magnetic order is undecided, since the lowest states are too close to rank with confidence.", "Without a U, the gap in r²SCAN of a compound with moments on an open d shell can be several times too narrow."]}, "run_times": {"this_property": ["r²SCAN relaxation in a fixed cell, 5 runs (65 atoms, 32 k-points, spin-polarised): from 90 s (4 steps) to 4.1 min (3 steps) on 16 vCPUs, summing to 15 min.", "r²SCAN single point with band energies, 3 runs (65 atoms, 32 k-points, bands at 33 k-points, spin-polarised): 83 s to 3.6 min each on 16 vCPUs, summing to 6.3 min.", "Together these used 5.8 vCPU-hours."]}}